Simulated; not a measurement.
{"formula": "ZrGa2", "space_group": "Imma", "property": "plasma frequency and Fermi velocity", "method": {"name": "r²SCAN", "program": "The DFT code and BoltzTraP2 26.3.1", "known_error": "In our tests on 28 metals, its plasma frequencies missed the measured ones by 13% in the median and were mostly too high, most of all in the magnets Fe and FeSn, at 1.7 and 2.6 times the measured."}, "notes": ["BoltzTraP2 interpolated the bands from 6141 irreducible k-points. The sums over the Fermi surface are at 300 K, without spin–orbit coupling. The plasma frequency is Drude's, unscreened. All electrons are taken to have one mean free path λ, which isn't calculated. Correlations that make electrons heavier are left out."], "structure": {"cell": {"a": 4, "b": 6.605, "c": 7.911}, "sites": [["Zr", "4e", 0, 0.25, 0.0723], ["Ga", "8h", 0, 0.0506, 0.6544]], "relaxed_in": "r²SCAN", "starting_structure": "a calculated one from the Alexandria database"}, "values": {"plasma_frequency_eV": 2.74, "rms_fermi_velocity_1e5_m_per_s": 5.8, "resistivity_times_mean_free_path_1e-16_ohm_m2": 41.4, "lowest_plasma_frequency_eV": 2.58, "highest_plasma_frequency_eV": 2.84, "resistivity_times_mean_free_path_along_best_axis_1e-16_ohm_m2": 37.0, "resistivity_times_mean_free_path_along_worst_axis_1e-16_ohm_m2": 44.3}, "ground_state": {"method": "r²SCAN", "program": "dft", "energy_above_hull_meV_per_atom": 0, "magnetic_order": "none"}, "notes_on_the_results": {"notes": ["The plasma frequency is 2.84 eV along b, 2.80 along c and 2.58 along a, with a root mean square of 2.74. On their own k-mesh, these sums have 0.15 states per eV and atom at the Fermi level.", "The resistivity times λ is 37.0 × 10⁻¹⁶ Ω m² along b, 43.6 along a and 44.3 along c, with a harmonic mean of 41.4."]}, "run_times": {"this_property": ["r²SCAN single point with band energies (6 atoms, 500 k-points, bands at 120 k-points): 10 s on 4 vCPUs (AMD EPYC).", "r²SCAN single point with band energies, 9 runs (6 atoms, 500 k-points): from 7 s (bands at 356 k-points) to 25 s (bands at 3,070 k-points) on 16 vCPUs (AMD EPYC), summing to 2.0 min.", "BoltzTraP2, band interpolation and Boltzmann transport, 4 runs (6 atoms, 4 bands): from 5 s (120 irreducible k-points) to 31 s (2,178 irreducible k-points) on 4 vCPUs (AMD EPYC), summing to 49 s.", "BoltzTraP2, band interpolation and Boltzmann transport (6 atoms, 4 bands, 6,141 irreducible k-points): 1.7 min on 32 vCPUs (Intel Xeon).", "Together these used 89 vCPU-minutes."]}}